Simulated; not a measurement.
{"formula": "Sr2PdO3", "space_group": "Immm", "property": "band gap", "method": {"name": "HSE06, without phonons or spin–orbit coupling, but for the values that name the coupling", "program": "dft", "known_error": "We have no test on such crystals, and in our tests on nine compounds of Pd, Pt or Ir without moments, none an oxide, fluoride or chloride, HSE06 missed the measured gap by 0.3 eV on average, either way."}, "notes": ["Coordinates of k are in the reciprocal axes of the conventional cell."], "structure": {"cell": {"a": 3.534, "b": 4, "c": 12.796}, "sites": [["Sr", "4i", 0, 0, 0.353], ["Pd", "2a", 0, 0, 0], ["O", "2d", 0.5, 0, 0.5], ["O", "4i", 0, 0, 0.1602]], "relaxed_in": "r²SCAN", "starting_structure": "a measured one from the Crystallography Open Database"}, "values": {"band_gap_eV": 2.04, "gap_type": "indirect", "valence_top_at": "zone-boundary point k = (0, 0.5, 0.5)", "conduction_bottom_at": "Γ", "least_direct_gap_eV": 2.29, "least_direct_gap_at": "zone-boundary point k = (0, 0, 1)", "band_gap_with_spin_orbit_eV": 2.03}, "ground_state": {"method": "r²SCAN", "program": "dft", "energy_above_hull_meV_per_atom": 0, "band_gap_eV": 0.58, "magnetic_order": "none"}, "notes_on_the_results": {"notes": ["The gap with spin–orbit coupling is HSE06's, less the 0.01 eV that the coupling takes from the gap in r²SCAN on this structure."]}, "run_times": {"this_property": ["HSE06 single point with band energies (6 atoms, 243 k-points, bands at 3 k-points): 32 s on 16 vCPUs (Intel Xeon).", "r²SCAN+SOC single point with band energies (6 atoms, 200 k-points, with a search for the band edges): 38 s on 16 vCPUs (AMD EPYC).", "Together these used 19 vCPU-minutes.", "Of these, the runs added for a study of the band edges with spin–orbit coupling used 10 vCPU-minutes."]}}